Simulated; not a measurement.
{"formula": "KCdP3O9", "space_group": "P-6c2", "property": "band gap", "method": {"name": "HSE06, without phonons or spin–orbit coupling, but for the values that name the coupling", "program": "dft"}, "structure": {"cell": {"a": 6.789, "c": 10.194}, "sites": [["K", "2a", 0, 0, 0], ["Cd", "2c", "1/3", "2/3", 0], ["P", "6k", 0.4367, 0.062, 0.25], ["O", "6k", 0.4382, 0.299, 0.25], ["O", "12l", 0.0556, 0.3864, 0.1245]], "relaxed_in": "r²SCAN", "starting_structure": "a calculated one from the Materials Project"}, "values": {"band_gap_eV": 6.27, "gap_type": "indirect", "valence_top_at": "M", "conduction_bottom_at": "Γ", "least_direct_gap_eV": 6.37, "least_direct_gap_at": "Γ", "band_gap_with_spin_orbit_eV": 6.27}, "ground_state": {"method": "r²SCAN", "program": "dft", "energy_above_hull_meV_per_atom": 0, "band_gap_eV": 5.06, "magnetic_order": "none"}, "notes_on_the_results": {"notes": ["Spin–orbit coupling doesn't change the gap in r²SCAN on this structure, and so is taken not to change HSE06's."], "on_the_method": {"known_error": "In our tests on 19 crystals other than halides to which it gave over 6 eV, HSE06 missed the measured gap, mostly an edge of absorption, by 0.65 eV on average, and was usually too narrow."}}, "run_times": {"this_property": ["HSE06 single point with band energies (28 atoms, 18 k-points, bands at 2 k-points): 52 s on 16 vCPUs (Intel Xeon).", "r²SCAN+SOC single point with band energies (28 atoms, 48 k-points, with a search for the band edges over many further k-points): 3.1 min on 16 vCPUs (Intel Xeon).", "Together these used 63 vCPU-minutes.", "Of these, the runs added for a study of the band edges with spin–orbit coupling (methods run: r²SCAN+SOC) used 49 vCPU-minutes.", "A calculation may also rest on runs that weren't added for it."]}}